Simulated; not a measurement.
{"formula": "GdScS3", "space_group": "Pnma", "property": "relaxed structure and ground state", "method": {"name": "r²SCAN+rVV10", "program": "dft", "in_general": "The crystal is relaxed with density functional theory in a plane-wave PAW code, using r²SCAN+rVV10, with spin. That is r²SCAN, a meta-GGA functional, with the nonlocal rVV10 term for dispersion forces. DFT starts from a learned potential's guess (PET-MAD or PET-OMat) where that lies near the starting structure, and from the starting structure too where the guess goes far. A few collinear magnetic orders are tried wherever a moment survives, and the relaxation keeps the starting symmetry unless such an order lowers it. All this is at 0 K, for perfectly ordered crystals, without zero-point energy, spin–orbit coupling or a Hubbard U."}, "structure": {"cell": {"a": 7.047, "b": 9.473, "c": 6.381}, "sites": [["Gd", "4c", 0.1008, 0.25, 0.4606], ["Sc", "4a", 0, 0, 0], ["S", "4c", 0.4556, 0.25, 0.6399], ["S", "8d", 0.1847, 0.5676, 0.6748]], "relaxed_in": "r²SCAN+rVV10", "starting_structure": "a measured one from the Crystallography Open Database", "before_relaxation": {"space_group": "Pnma", "cell": {"a": 7.036, "b": 9.457, "c": 6.383}, "sites": [["Gd", "4c", 0.0985, 0.25, 0.4626], ["Sc", "4a", 0, 0, 0], ["S", "4c", 0.4553, 0.25, 0.6385], ["S", "8d", 0.1849, 0.5669, 0.6752]]}}, "values": {"volume_Å3_per_atom": 21.3, "density_g_per_cm3": 4.65, "formation_energy_eV_per_atom": -2.313, "cohesive_energy_eV_per_atom": 5.86, "band_gap_eV": 2.07, "least_direct_gap_eV": 2.07, "magnetic_order": "antiferromagnetic", "net_spin_moment_μB_per_formula_unit": 0.0, "largest_atomic_spin_moment_μB": 6.97}, "measured": ["Measured at an unlisted temperature: a = 7.036 Å, b = 9.457 Å and c = 6.383 Å (Jin et al., Journal of Solid State Chemistry 182, 1075, 2009; COD 1528608). The relaxed volume is 0.3% larger. In the measured cell, the relaxed fractional coordinates put every atom within 0.03 Å of its measured place."], "notes_on_the_results": {"notes": ["Relaxed GdScS₃: space group Pnma, 20 atoms in the primitive cell, 21.30 Å³ per atom, 4.65 g/cm³", "Neighbours: Gd has 8 S (6 at 2.75 to 2.93 and 2 at 3.36 Å) [1 more S at 3.97 Å]. Sc has 6 S (2 at 2.53, 2 at 2.55 and 2 at 2.57 Å) [ScS₆ octahedron]. S1 has 2 Sc at 2.55 Å and 2 Gd at 2.75 Å. S2 has 2 Sc at 2.53 and 2.57 Å and 3 Gd (1 at 2.79, 1 at 2.93 and 1 at 3.36 Å). The shortest Gd–Sc distance is 3.69 Å.", "Formation energy: −2.313 eV per atom, from ferromagnetic hcp Gd (space group P6_3/mmc), hcp Sc (space group P6_3/mmc, ferromagnetic in r²SCAN+rVV10, unlike the real metal; the moments lower it by about 40 meV per atom) and orthorhombic S₈ (space group Fddd).", "Magnetism: undecided, since the lowest states are too close to rank with confidence. One has a net moment of 3.5 μB per formula unit, and the results here are for another, which is antiferromagnetic, with no net moment. Spins are parallel out to 4.43 Å, and opposed in all of the Gd–Gd pairs at 4.97 Å and in none at 5.10 Å. The spins form alternating (010) layers, 4.7 Å apart. The pairs that S bridges at over 140° are Gd–S–Gd at 6.09 Å (151°), all opposed. The moments within atomic spheres, whose radii are about 0.4 of each atom's shortest bond and so grow with it, are Gd ±6.97 μB.", "This is the lowest state found from 13 collinear starts. On the structure relaxed from parallel spins, rougher runs with fewer k-points give the states these energies in meV per Gd, by the share of Gd–Gd pairs that are opposed: this order (none at 4.43 Å, all at 4.97 Å, none at 5.10 Å and all at 6.09 Å), −0.5; none at 4.43 Å, half at 4.97 Å, all at 5.10 Å and half at 6.09 Å, −0.5; all at 4.43 Å, none at 4.97 Å, all at 5.10 Å and all at 6.09 Å, −0.4; half at 4.43 Å, half at 4.97 Å, half at 5.10 Å and half at 6.09 Å, −0.3; parallel, 0. With the full k-points, and relaxed only where that promised a gain, this state lies 0.5 meV per Gd below parallel spins. This order promised next to none, so its structure is the one to which the parallel start relaxed. The gap depends on the order: in r²SCAN+rVV10 and on the same k-points, the other state, with a net moment of 3.5 μB per formula unit, has a gap that is 0.07 eV narrower. In the rougher runs, an opposed order at −0.3 meV per Gd has a gap in r²SCAN+rVV10 that is 0.12 eV wider than parallel spins'. The list leaves out further states, from −0.3 up.", "Band gap (r²SCAN+rVV10): 2.07 eV, direct, at Γ."]}, "run_times": {"this_calculation": ["r²SCAN+rVV10 single point, 5 runs (20 atoms, spin-polarised): from 24 s (3×3×3 k-mesh, light settings) to 44 s (24 k-points) on 4 vCPUs (Intel Xeon), summing to 2.9 min.", "r²SCAN+rVV10 single point, 13 runs (spin-polarised): from 8 s (20 atoms, 3×3×3 k-mesh, light settings) to 1.8 min (20 atoms, 96 k-points) on 16 vCPUs, summing to 6.7 min.", "r²SCAN+rVV10 relaxation (20 atoms, 24 k-points, spin-polarised, 5 steps): 19 s on 16 vCPUs (Intel Xeon).", "r²SCAN+rVV10 single point with band energies, 2 runs (20 atoms, 96 k-points, spin-polarised): 44 s (bands at 9 k-points) and 88 s (bands at 57 k-points) on 16 vCPUs (AMD EPYC).", "Together these used 2.7 vCPU-hours."]}}